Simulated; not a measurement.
{"property": "core-level binding energies and their shifts (XPS)", "surface": "Si(100)-(2×1), with one OH and one H on each dimer, and every OH on the same side of the row", "species": "SiH2 (silylene), after a reaction on the surface. It has become H3OSi (with OH from the slab, bonded to the surface's Si). Within the slab 1 Si–O bond opened.", "structure_from": "r²SCAN+rVV10 in our DFT code relaxed it, after a search with a learned potential. That search was for the whole adsorbate and met this product on the way, so other products may lie lower, and the barrier to it wasn't calculated. In that functional it lies at -3.27 eV from the clean slab and the free adsorbate.", "series": ["Core levels of the products of the adsorption of SiHx on Si(100)-(2×1), with one OH and one H on each dimer, and every OH on the same side of the row, changing the number of H", "Core levels of the products of the adsorption of SiH2 on Si(100), changing how the surface is ended"], "slab": "The slab was cut from the bulk crystal, with 7 atomic layers and an H-capped back. The lowest 2 layers and their H are held. The best arrangements from annealing with the learned potential PET-MAD-S were at most 0.01 eV lower in DFT. Here its cell has 57 Si, 26 H and 4 O in all, on 1.18 nm², which makes 0.85 of the added species per nm². The clean face is metastable, as a rearranged form of a slab of 84 atoms lies about 0.8 eV lower in r²SCAN+rVV10.", "definition": "A binding energy is the energy that takes one electron out of that atom's core shell, with the other electrons relaxed and the nuclei held, as in the main line of an X-ray photoelectron spectrum (XPS). It counts from the clean face's vacuum level, with the substrate's own lines held where they are on the clean face, as spectra are aligned in practice. A measured spectrum counts from the sample's Fermi level, and so lies several eV lower, so it's the distances between the lines here, the substrate's included, that compare with one. A shift is this line less the other, so that a positive one is a higher binding energy. Its initial-state part is the change in the depth of the shell's Kohn–Sham level without a hole, and its final-state part is the rest, which is negative where the hole is better screened. Satellites, multiplets and vibrations are left out.", "method": "Plane-wave PAW DFT in VASP 6.6.1, in r²SCAN, HSE06 and PBEsol, all on that one structure, with a cutoff of 450 eV, real-space projectors, Gaussian smearing of 0.05 eV, a shifted 2×2 mesh, and the Coulomb kernel cut off across the vacuum. The PAW files are Si_GW, H and O. Each energy is the difference of two self-consistent total energies, with and without the hole (ΔSCF). The hole is spherical and has no spin, and the rest of the core is frozen. The runs have no spin. The electron leaves the slab. Our own classical correction turns the thin slab, with a hole in every cell, into a thick solid with one hole. It treats the hole as a charge in a layered dielectric (after Komsa and Pasquarello, Phys. Rev. Lett. 110, 095505, 2013), whose permittivity is the slab's own answer to a field in r²SCAN. With a hole the bands' fillings are held, with few or no empty bands, so VASP's warnings of too few bands and of their order are expected. The energy is minimised until a step gains under 3 meV, or for at most 16 steps (twice, if those still gain over 30), in PBEsol from the ground state's orbitals, and then in each other functional from the last one's. That aims at the state which grows out of the ground state, though where the hole pulls an empty level down, electrons can drift into it. HSE06 took one point of that mesh, plus r²SCAN's change from there to the whole mesh. Charges are Bader's, from critic2, and count the hole's own. They're only a rough guide to a shift, since a hole makes its atom's basin swell, and the border between two atoms of one element moves easily. So a species' gain of Bader electrons overstates what the hole draws from the slab, most of all where its atom is bonded to the surface. A bond here is a distance within about 0.4 Å of the sum of two covalent radii. For H that is 0.3 Å, so a line's fragment may be named without an H that bridges to the surface.", "scale": "The calculation gives only differences, so each functional is made to match one measured line of each element, which no shift depends on: Si 2p3/2 at 107.1 eV in SiH4 gas (our estimate from the 107.3 eV that Ozaki et al., 2016 give for Si 2p, which we take for the doublet's centre); O 1s at 539.9 eV in H2O gas (as given by Ozaki et al., 2016).", "known_errors": "Our lab check was on bare and ended faces of Si, Ge, diamond and SiC, small organic molecules on Si and Ge, and bare III–V faces. r²SCAN missed 31 measured shifts between two lines of one element in one sample by 0.12 eV on average, or 25% of their mean size (HSE06 by 0.12 eV and PBEsol by 0.14 eV), and by 0.6 at most, and had the right sign in 24 of the 25 of 0.2 eV or more. It missed 6 distances between lines of unlike elements by 0.17 eV on average, or 0.06% (HSE06 by 0.16 eV and PBEsol by 0.24 eV), and by 0.3 at most. In a change of those from one species or surface to another it missed by 0.23 eV, or 25% of the changes' mean size. That met our own marks. It had no case like this one, with such a species on this sort of substrate, so these values' errors may be larger. On the molecules by which we chose the PAW files, r²SCAN's shifts differed on average from those of all-electron PySCF, whose whole core relaxes, by 0.18 eV for Si (7%; 6 molecules; 0.11 eV in the final-state part alone) and 0.03 eV for O (2%; 8 molecules; 0.05 eV in the final-state part alone). In tests on a few insulators and semiconductors, a line moved by 0.03 eV on average and 0.16 at most with the holes twice as far apart, at the same coverage (21 holes, in PBEsol); by 0.03 eV on average and 0.10 at most with a thicker slab (9 holes, in PBEsol); by 0.01 eV on average and 0.08 at most with a finer k-mesh (15 holes, in PBEsol); by 0.03 eV on average and 0.13 at most with a cutoff of 600 eV and exact projectors (9 holes, in r²SCAN). No shift of a surface species from a free molecule was checked against measurements, and such a one also has the error of the face's vacuum level. The lines are for this coverage, and include the field of the species in the other cells. In three PBEsol tests outside metals, a quarter of the coverage moved a line by 0.14 to 0.37 eV, or 14 to 27% of the species' change to the vacuum level. A line also depends on its structure: bonds 0.02 Å shorter moved one molecule's Hf 4f by 0.22 eV.", "substrate": {"about": "Its own lines are of a hole on one atom near the clean slab's middle, which is only 6 Å under its outermost atoms, moved by their initial-state shifts to the mean of that element's atoms there.", "binding_energy_eV": {"Si 2p3/2": {"r²SCAN": 103.57, "HSE06": 103.68, "PBEsol": 103.71}}, "standard_deviation_of_those_atoms'_levels_in_r²SCAN_eV": {"Si": 0.15}, "electronic_permittivity_in_the_slab's_middle_in_r²SCAN": 11.3, "change_of_the_vacuum_level_from_the_clean_face's_in_r²SCAN_eV": 0.36}, "lines": [{"line": "Si 2p3/2", "atom": "Si1", "which_is": "Si in SiH2, bonded to 2 H, and to O and Si of the surface", "atoms_like_it_with_itself": 1, "bond_lengths_ang": {"H": [1.49, 1.49], "surface O": [1.63], "surface Si": [2.34]}, "height_over_the_clean_face's_outermost_heavy_atom_ang": 0.6, "binding_energy_eV": {"r²SCAN": 105.02, "HSE06": 105.08, "PBEsol": 104.97}, "shifts": [{"from": "the substrate's own line", "eV": {"r²SCAN": 1.45, "HSE06": 1.4, "PBEsol": 1.26}, "initial-state_part_in_r²SCAN_eV": 0.17, "final-state_part_in_r²SCAN_eV": 1.28}, {"from": "free SiH2's Si bonded to 2 H", "eV": {"r²SCAN": -3.27, "HSE06": -3.23, "PBEsol": -3.45}, "initial-state_part_in_r²SCAN_eV": -0.5, "final-state_part_in_r²SCAN_eV": -2.77}], "in_r²SCAN": {"bader_charge_without_and_with_the_hole_e": [2.26, 1.29], "species'_gain_of_bader_electrons_with_the_hole": 1.17, "correction_for_the_hole's_images_already_included_eV": 2.73}}, {"line": "Si 2p3/2", "atom": "Si2", "which_is": "surface Si bonded to 3 Si, and to Si of the species", "atoms_like_it_with_itself": 1, "bond_lengths_ang": {"Si": [2.36, 2.36, 2.41], "species Si": [2.34]}, "height_over_the_clean_face's_outermost_heavy_atom_ang": -1.5, "binding_energy_eV": {"r²SCAN": 103.56, "HSE06": 103.68, "PBEsol": 103.71}, "shifts": [{"from": "the substrate's own line", "eV": {"r²SCAN": -0.01, "HSE06": 0.0, "PBEsol": 0.0}, "initial-state_part_in_r²SCAN_eV": -0.15, "final-state_part_in_r²SCAN_eV": 0.14}], "in_r²SCAN": {"bader_charge_without_and_with_the_hole_e": [-0.21, -1.52], "correction_for_the_hole's_images_already_included_eV": 2.42}}, {"line": "O 1s", "atom": "O3", "which_is": "surface O bonded to H, and to Si of the species", "atoms_like_it_with_itself": 1, "bond_lengths_ang": {"H": [0.97], "species Si": [1.63]}, "hydrogen_bonds": ["donated to O, 1.85 Å from the H"], "height_over_the_clean_face's_outermost_heavy_atom_ang": 1.5, "binding_energy_eV": {"r²SCAN": 536.27, "HSE06": 536.24, "PBEsol": 536.25}, "in_r²SCAN": {"bader_charge_without_and_with_the_hole_e": [-1.48, -0.86], "correction_for_the_hole's_images_already_included_eV": 2.89}}], "agreement_of_the_functionals": {"shifts_whose_sign_they_agree_on": 2, "shifts_whose_sign_they_disagree_on": 0, "other_shifts_within_0.1_eV_of_zero_in_one_or_more": 1, "their_mean_span": "0.14 eV, or 9% of the shifts' mean size"}, "clean_face's_top_atoms'_binding_energies_in_r²SCAN_eV": ["O bonded to H and Si, 0.0 Å deep: 536.60", "Si bonded to O and 3 Si, 1.5 Å deep: 104.55", "Si bonded to H and 3 Si, 1.5 Å deep: 103.77", "Si bonded to 4 Si, 2.8 Å deep: 103.48"], "structure": {"about": "In Å, with z along the outward normal. The atoms with lines are numbered, and the rest of the species and the slab's nearest atoms follow.", "cell_ang": [[10.872, 0.0, 0.0], [0.0, 10.872, 0.0], [0.0, 0.0, 22.0]], "atoms": ["Si1 0.00 0.00 0.00", "Si2 0.58 -0.65 -2.17", "O3 1.25 0.67 0.82", "H -1.18 0.90 -0.09", "H -0.43 -1.20 0.77", "H 1.78 1.35 0.37", "H -2.10 -2.59 -0.03", "Si 1.51 1.14 -3.40", "Si -1.22 -1.57 -3.39", "Si 2.29 -2.35 -2.18", "H -2.81 2.75 -0.77", "O 2.80 2.52 -0.64", "O -2.71 -3.02 -0.63", "H 2.66 -2.72 -0.78", "H 3.34 3.17 -0.20", "Si 0.07 -2.86 -4.88", "Si 2.81 -0.13 -4.88"]}, "run_times": ["the ground state of a slab in VASP, in PBEsol and then r²SCAN, with its answer to a field (87 atoms): 460 s on 16 vCPUs (AMD EPYC).", "the ground state of a slab in VASP, in PBEsol and then r²SCAN and then HSE06 (87 atoms): 455 s on 16 vCPUs (AMD EPYC).", "a core hole of a slab in VASP, in PBEsol and then r²SCAN, 3 runs (87 atoms): 250 to 316 s each on 16 vCPUs (AMD EPYC, Intel Xeon).", "a core hole of a slab in VASP, in PBEsol and then r²SCAN and then HSE06, 3 runs (87 atoms): 359 to 405 s each on 16 vCPUs (AMD EPYC)."]}